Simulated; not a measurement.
{"formula": "HfNbCr", "space_group": "Imma", "property": "magnetic ground state among collinear orders", "method": {"name": "r²SCAN", "program": "dft", "known_error": "On metals of V to Ni other than oxides and halides in our tests, it told rightly whether a magnet has a net moment or is an antiferromagnet in 82 of 96, made strong magnets' net moments 14% too large on average, and gave moments to 13 of 22 that have no magnetic order. Its competing phases and elements may have used any of our builds. Put on one zero, their energies agreed within 0.13 meV per atom in nine of ten, but about one magnetic run in fifty ended in another state."}, "notes": ["The moments are spins alone, and a site's is that within a sphere whose radius is about 0.4 of its atom's shortest bond.", "The values with spin–orbit coupling rest on a further run, with no atom moved and the spins started along c. All the others leave it out.", "r²SCAN puts the magnetic metals Cr, Fe and Co too low in energy beside many of their compounds, so one that has been made can seem unstable, most of all where that element is among its competing phases.", "Plain r²SCAN's moments in the antiferromagnetic metals that we tested were about right where the measured ones are large, but 1 to 2 μB too high where those are about 2 μB or less. Plain r²SCAN also gives moments, small or large, to many metals that have no magnetic order."], "caution": "Some of these results are doubtful; see the notes after them.", "values": {"magnetic_order": "antiferromagnetic", "kind_of_order_is_decided_in_this_method": true, "net_moment_μB_per_formula_unit": 0.0, "site_moments_μB": {"Cr": [2.4, -2.4]}, "with_spin_orbit": {"sizes_of_spin_moments_μB": {"Cr": 2.4}}, "without_it_on_the_same_k_points": {"sizes_of_spin_moments_μB": {"Cr": 2.4}}, "list_of_orders": [{"order": "the ground state's order (spins opposed in all of the Cr–Cr pairs at 2.65 Å and none at 4.62 Å)", "energy_meV_per_magnetic_atom": -213}, {"order": "spins opposed in all of the Cr–Cr pairs at 2.65 Å and all at 4.62 Å", "energy_meV_per_magnetic_atom": -192}, {"order": "spins opposed in half of the Cr–Cr pairs at 2.65 Å and half at 4.62 Å", "energy_meV_per_magnetic_atom": -88}, {"order": "no moments", "energy_meV_per_magnetic_atom": 0}]}, "structure": {"cell": {"a": 5.303, "b": 5.42, "c": 7.487}, "sites": [["Hf", "4e", 0, 0.25, 0.6221], ["Nb", "4a", 0, 0, 0], ["Cr", "4c", 0.25, 0.25, 0.25]], "relaxed_in": "r²SCAN", "starting_structure": "a calculated one from the Alexandria database"}, "ground_state": {"method": "r²SCAN", "program": "dft", "energy_above_hull_meV_per_atom": 77}, "notes_on_the_results": {"notes": ["By their coarse meshes of k-points, the list's energies can be several meV off.", "Spins are opposed in all of the Cr–Cr pairs at 2.65 Å. The spins form alternating (100) layers, 2.7 Å apart.", "This is the lowest state found from 24 collinear starts. The list's distances and energies, per Cr, are from rougher runs with fewer k-points, on one structure close to the final one. With the two compared states relaxed and with the full k-points, this state lies 166 meV per Cr below parallel spins. The list leaves out further states, from +6.3 up."]}}